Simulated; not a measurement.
{"formula": "CoVSe4", "space_group": "Cm", "property": "optical response and colour of a metal", "method": {"name": "r²SCAN+rVV10", "program": "dft", "known_error": "In our tests on 21 metals, its reflectance near 633 nm missed the measured one by 4 percentage points in the median, but by 19 to 28 in copper, TiN and AuAl₂, and in an earlier test by 38 in VN."}, "notes": ["The spectrum is that of independent particles, without local fields or spin–orbit coupling. The free electrons' damping isn't calculated, but taken as 0.1 eV. The transitions between bands are smeared by 0.1 eV, and their lifetimes, which would smooth peaks and dips, are left out.", "A reflectance is a flat surface's at normal incidence, and the colour is that of its mirror reflection in daylight. They and ε are means over polarisations. The film is free-standing and has that mean ε, and the sunlight is AM1.5G. The sphere is far smaller than the wavelength, and a value for a range is a mean over photon energy. The dip is the lowest clear local minimum from 390 to 750 nm, and its place is only rough.", "Local fields would change ε most for light polarised perpendicular to its layers."], "caution": "Some of these results are doubtful; see the notes after them.", "structure": {"cell": {"a": 12.824, "b": 3.383, "c": 5.762, "beta": 112.27}, "sites": [["Co", "2a", 0, 0, 0], ["V", "2a", 0.4926, 0, 0.5835], ["Se", "2a", 0.1015, 0, 0.4436], ["Se", "2a", 0.3958, 0, 0.1014], ["Se", "2a", 0.6316, 0, 0.9804], ["Se", "2a", 0.8581, 0, 0.5891]], "relaxed_in": "r²SCAN+rVV10", "starting_structure": "a calculated one from the Alexandria database"}, "values": {"unscreened_plasma_energy_of_free_electrons_eV": null, "polarisation_of_plasmon_and_onset": "none, as they are those of the mean ε", "lowest_plasmon_eV": null, "interband_onset_eV": null, "reflectance_percent": {"450 nm": 40, "550 nm": 44, "633 nm": 44, "650 nm": 44}, "permittivity_at_633_nm": {"ε1": 11, "ε2": 16}, "dip_in_reflectance": {"wavelength_nm": 450, "reflectance_percent": 40}, "interband_ε2": {"0.5 eV": 28, "0.75 eV": 10, "1 eV": 10, "1.25 eV": 13, "1.5 eV": 14, "2 eV": 16, "3 eV": 13, "5 eV": 7.4}, "colour_CIELAB": {"L*": 72, "a*": -1, "b*": 4, "C*": 4}, "sunlight_absorbed_by_an_opaque_piece_percent": 57, "daylight_through_a_10_nm_film_percent": 27, "width_of_hyperbolic_range_eV": 0.0, "absorption_of_a_small_sphere_in_water_um2_per_um3": {"400 to 700 nm": 11, "700 to 1350 nm": 3.7}, "mean_interband_ε2_from_800_to_2500_nm": 13}, "ground_state": {"method": "r²SCAN+rVV10", "program": "dft", "energy_above_hull_meV_per_atom": 31, "magnetic_order": "none"}, "notes_on_the_results": {"notes": ["In this method it is a semimetal, whose few free carriers depend on how the Fermi level is smeared. Their plasma energy comes out about 1.3 eV (1.8 along b, 1.1 at 53° from c and 1.0 at 30° from a), which is too rough to count as a value, and the plasmon gets none either.", "Up to 8 eV, the mean ε₂ of the transitions between bands has local peaks of 27 at 0.4 eV and 17 at 2.1 eV. It is already over 1 at 0.3 eV, the lowest energy that is looked at, so no onset is given.", "At 633 nm, by axis, ε is 9.9 + 9.3i nearly perpendicular to the bc plane, 9.9 + 17i along b and 13 + 21i at 5° from c. Depending on the polarisation, the reflectance runs from 36 to 50%, a contrast of 14 points.", "The absorption of a small sphere of it in water has no strong, clear peak between 0.5 and 5 eV, but rises to 75 μm² per μm³ by 5 eV. The sphere's plasmon needs ε₁ near −3.5 and a small ε₂.", "From 3.37 eV to 5.02 eV, ε₁ is negative for one polarisation and positive for another, and that is the widest of several such stretches. But to count as hyperbolic it has to be larger in size than ε₂ in both, and no such range is 0.05 eV wide. Within that stretch it comes nearest at 4.19 eV, where ε is −3.5 + 10i along b and 4.6 + 13i perpendicular to the bc plane.", "The remaining notes are on the crystal's structure and ground state.", "The crystal's relaxation began in space group P1 with 6 atoms in the primitive cell, and ended within 0.03 Å of the higher symmetry of space group Cm."]}, "run_times": {"this_property": ["r²SCAN+rVV10 single point with independent-particle optics (6 atoms, 528 k-points, 44 empty bands): 13 min on 16 vCPUs (AMD EPYC)."]}}